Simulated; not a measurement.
{"formula": "PbSe", "space_group": "Fm-3m", "property": "point defect", "of": {"defect": "F on Se's site"}, "method": {"name": "r²SCAN+rVV10 supercell at one k-point, searched from several starting structures in PBEsol, corrected for its size, and set against HSE06's band edges", "program": "VASP 6.6.1, with our DFT code for the band edges and the permittivity, and pydefect 0.10.1 for the correction", "known_error": "Twenty donors' levels were 0.15 eV from measured ones on average, but the seven deeper than 0.1 eV were 0.4 off and the worst 1.4; formation energies were 0.5 eV off for Schottky and Frenkel pairs, nearly all in halides, and a like calculation of neutral oxygen vacancies was 0.8 eV off."}, "notes": ["Charges from +1 to −1 were calculated, in a supercell of 54 atoms whose images lie 13.0 Å apart. There, at one mean-value k-point, away from Γ, VASP relaxed ten defect structures with PBEsol, and then, with r²SCAN+rVV10, the best at each charge that the defect held. A relaxation stops, often at its first step in the second functional, once it is predicted to gain under 4 meV more in the first or 8 meV in the second, and that gain is counted. One that runs out of steps may have up to 50 meV left. The size correction (after Kumagai and Oba) uses a static permittivity of over 200.", "F₂ is taken as no richer than at 1000 K and 1 bar, and all else is at 0 K.", "Only the nearest neighbours are listed, so longer bonds may be left out.", "The remaining notes are on the crystal's structure and ground state.", "Without spin–orbit coupling, the gap in r²SCAN+rVV10 of a compound of Pb, Bi or Po can be far wider than the real one, as it is in PbTe and Bi₂Te₃.", "With spin–orbit coupling a gap in r²SCAN+rVV10 is usually too narrow, so it needn't be nearer the real one than the gap without."], "caution": "Some of these results are doubtful; see the notes after them.", "structure": {"cell": {"a": 6.14}, "sites": [["Pb", "4a", 0, 0, 0], ["Se", "4b", 0.5, 0.5, 0.5]], "relaxed_in": "r²SCAN+rVV10", "starting_structure": "a calculated one from the Materials Project"}, "values": {"host_band_gap_eV": 0.72, "stable_charges": [1, 0], "further_charges_may_be_stable": true, "transition_levels": [{"charges": "+1/0", "above_valence_band_eV": 0.72, "below_conduction_band_eV": 0.0, "kind": "shallow donor"}], "formation_energy_with_fermi_level_at_valence_band_top_eV": {"+1": 0.27, "0": 0.99}, "formation_energy_with_fermi_level_in_mid_gap_eV": 0.63, "growth_for_these_energies": {"favours_the_defect": "most", "chemical_potentials_from_elements_at_0_K_eV": {"F": -3.89, "Se": -1.34}, "in_equilibrium_with": ["elemental Pb", "solid PbF₂ from the Materials Project"]}}, "ground_state": {"method": "r²SCAN+rVV10", "program": "our DFT code", "energy_above_hull_meV_per_atom": 0, "magnetic_order": "none"}, "notes_on_the_results": {"notes": ["Aligned by the mean electrostatic potential, HSE06's valence-band top lies 0.11 eV below r²SCAN+rVV10's, and its conduction-band bottom 0.04 eV above r²SCAN+rVV10's, whose gap is 0.57 eV with the supercell's settings. Spin–orbit coupling is left out, and may narrow that gap by up to about 1 eV. Unless it is said below, a deep level stays put while those edges move, so its depth changes by that edge's shift.", "The level (+1/0) is shallow: no deeper state of its electron was found by a search that began in PBEsol, and a hydrogen-like model with a calculated band mass of 0.17 free-electron masses binds it by under 0.01 eV.", "At a charge of +1, it has 3 Pb at 2.47 to 2.76 Å, where Se had 6 Pb at 3.07 Å (of which 3 Pb are now 3.76 to 3.81 Å away), and lies 0.8 Å off the site.", "At a charge of −1 the extra electrons spread widely from each of the search's usual starting structures that settled in PBEsol, whose conduction band lies too low. So three distorted starting structures were relaxed again at a k-point where that band lies 0.86 eV higher. None gave a settled structure with those electrons localised in the gap. A DX centre isn't ruled out.", "The remaining notes are on the crystal's structure and ground state.", "The crystal's relaxation began in space group Pnma with 8 atoms in the primitive cell, and ended within 0.03 Å of the higher symmetry of space group Fm-3m.", "An estimate puts this formula's other structure higher. It rests on a stored DFT result in our DFT code's r²SCAN+rVV10."]}, "run_times": {"this_property": ["Our DFT code, r²SCAN single point, 2 runs (2 atoms): 3 s (6×6×6 k-mesh) and 4 s (9×9×9 k-mesh) on 4 vCPUs (AMD EPYC).", "Our DFT code, r²SCAN single point with band energies, 3 runs (2 atoms, 7×7×7 k-mesh): from 3 s (bands at 73 k-points) to 4 s (bands at 4 k-points) on 4 vCPUs (AMD EPYC), summing to 10 s.", "Our DFT code, HSE06 single point (2 atoms, 6×6×6 k-mesh): 6 s on 16 vCPUs (AMD EPYC).", "Our DFT code, r²SCAN DFPT Γ-point phonons, permittivity and Born charges with their ground state (2 atoms, 9×9×9 k-mesh, further k-points of its own for the field's response): 20 s on 4 vCPUs (AMD EPYC).", "Our DFT code, r²SCAN DFPT Γ-point phonons with their ground state (2 atoms, 14×14×14 k-mesh): 7 s on 16 vCPUs (AMD EPYC).", "pydefect, finite-size charge corrections, 8 runs: 2 to 3 s each on 4 vCPUs (AMD EPYC), summing to 18 s.", "Its runs, timed or not, include those on the perfect crystal, and any on an element, but not those behind its hull of competing phases."]}}